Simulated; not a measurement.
{"formula": "MgAu8", "space_group": "I4/mmm", "property": "plasma frequency and Fermi velocity", "method": {"name": "r²SCAN", "program": "The DFT code and BoltzTraP2 26.3.1", "known_error": "In our tests on 28 metals, its plasma frequencies missed the measured ones by 13% in the median and were mostly too high, most of all in the magnets Fe and FeSn, at 1.7 and 2.6 times the measured."}, "notes": ["BoltzTraP2 interpolated the bands from 8362 irreducible k-points. The sums over the Fermi surface are at 300 K, without spin–orbit coupling. The plasma frequency is Drude's, unscreened. All electrons are taken to have one mean free path λ, which isn't calculated. Correlations that make electrons heavier are left out."], "structure": {"cell": {"a": 8.728, "c": 4.118}, "sites": [["Mg", "2a", 0, 0, 0], ["Au", "8h", 0.3366, 0.3366, 0], ["Au", "8i", 0.3305, 0, 0]], "relaxed_in": "r²SCAN", "starting_structure": "a calculated one from the Alexandria database"}, "values": {"plasma_frequency_eV": 7.36, "rms_fermi_velocity_1e5_m_per_s": 11.2, "resistivity_times_mean_free_path_1e-16_ohm_m2": 10.6, "lowest_plasma_frequency_eV": 7.28, "highest_plasma_frequency_eV": 7.51, "resistivity_times_mean_free_path_along_best_axis_1e-16_ohm_m2": 10.3, "resistivity_times_mean_free_path_along_worst_axis_1e-16_ohm_m2": 10.8}, "ground_state": {"method": "r²SCAN", "program": "dft", "energy_above_hull_meV_per_atom": 3, "magnetic_order": "none"}, "notes_on_the_results": {"notes": ["The plasma frequency is 7.28 eV in the ab plane and 7.51 along c, with a root mean square of 7.36. On their own k-mesh, these sums have 0.29 states per eV and atom at the Fermi level.", "The resistivity times λ is 10.8 × 10⁻¹⁶ Ω m² in the ab plane and 10.3 along c, with a harmonic mean of 10.6.", "The remaining notes are on the crystal's structure and ground state.", "The crystal's relaxation began in space group C2/m with 9 atoms in the primitive cell, and ended within 0.03 Å of the higher symmetry of space group I4/mmm."]}, "run_times": {"this_property": ["r²SCAN single point with band energies, 20 runs (9 atoms, 288 k-points): from 12 s (bands at 320 k-points) to 33 s (bands at 929 k-points) on 16 vCPUs, summing to 7.1 min.", "BoltzTraP2, band interpolation and Boltzmann transport, 4 runs (9 atoms, 5 bands): from 11 s (355 irreducible k-points) to 45 s (2,704 irreducible k-points) on 4 vCPUs (AMD EPYC), summing to 83 s.", "BoltzTraP2, band interpolation and Boltzmann transport (9 atoms, 5 bands, 8,362 irreducible k-points): 3.5 min on 32 vCPUs (AMD EPYC).", "Together these used 3.8 vCPU-hours."]}}